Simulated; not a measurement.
{"material": "amorphous Fe₆₉Zr₁₃Ni₁₁B₇", "nominal_atomic_percent": {"B": 7.0, "Fe": 69.0, "Ni": 11.0, "Zr": 13.0}, "how_its_cells_were_made": "The learned potential PET-OMat-S 1.0 cooled 4 melts of about 100 atoms (starting temperature 3000 to 3300 K) at 84 to 90 K/ps, with its pressure corrected to DFT's, to 45% of their starting temperature, and then to 300 K in a few ps. VASP, in r²SCAN at one k-point, with collinear spin from a ferromagnetic start, then relaxed each glass's atoms and volume at 0 K. So fast a quench leaves more disorder than a real glass has, and the composition may really crystallise or unmix.", "cell": "Number 1 of 4. One cell's values scatter about the glass's.", "atoms_in_the_cell": {"B": 6, "Fe": 68, "Ni": 11, "Zr": 13}, "structure": {"method": "A learned potential's quench, relaxed in r²SCAN by VASP.", "cubic_cell_side_angstrom": 10.799, "positions_angstrom": {"B": [[5.96, 9.71, 6.77], [6.17, 9.04, 2.57], [0.16, 8.39, 6.98], [9.88, 4.51, 3.83], [3.67, 3.57, 1.42], [10.52, 8.8, 3.66]], "Fe": [[8.49, 3.96, 7.24], [2.25, 4.02, 7.85], [7.66, 9.49, 1.2], [6.73, 8.64, 8.52], [8.36, 5.84, 5.73], [1.87, 4.6, 5.58], [1.69, 8.66, 4.44], [8.52, 1.27, 1.62], [5.74, 3.63, 4.51], [0.9, 4.22, 9.96], [0.83, 9.0, 0.09], [7.62, 4.97, 3.59], [6.35, 7.6, 6.39], [3.12, 4.06, 3.37], [5.53, 1.16, 4.62], [5.36, 10.71, 8.64], [0.89, 5.09, 2.82], [5.6, 6.24, 4.53], [10.41, 3.88, 5.8], [3.86, 1.94, 8.25], [4.69, 2.22, 2.61], [2.85, 9.76, 1.35], [7.42, 6.92, 10.48], [1.37, 8.33, 8.69], [4.15, 0.14, 6.49], [7.94, 6.36, 8.12], [1.94, 9.68, 6.59], [1.18, 7.53, 2.38], [9.69, 8.34, 1.71], [0.81, 10.02, 2.38], [3.2, 2.02, 4.55], [9.61, 3.71, 1.8], [3.24, 10.4, 4.23], [2.02, 7.18, 6.62], [0.8, 2.93, 3.84], [10.61, 3.03, 8.11], [3.2, 3.81, 10.23], [8.5, 2.04, 8.66], [4.09, 5.97, 6.57], [2.73, 6.31, 4.25], [5.5, 3.52, 0.41], [7.04, 0.11, 3.13], [9.35, 6.12, 2.56], [6.31, 4.95, 6.64], [7.86, 2.8, 0.04], [4.76, 4.21, 8.48], [10.21, 2.14, 10.56], [1.26, 0.55, 0.34], [2.79, 5.52, 1.32], [4.16, 8.59, 7.86], [7.8, 0.22, 10.06], [8.82, 8.13, 6.79], [6.97, 4.43, 9.24], [9.35, 10.45, 3.19], [7.72, 10.61, 5.46], [5.21, 4.96, 2.41], [1.55, 3.06, 1.2], [7.53, 5.01, 1.06], [9.85, 10.5, 0.55], [1.66, 2.02, 9.36], [5.12, 5.92, 0.13], [5.57, 6.55, 8.61], [4.82, 10.57, 2.37], [6.95, 2.95, 2.39], [4.06, 3.39, 6.24], [2.7, 10.48, 8.88], [0.79, 0.42, 4.41], [3.93, 8.26, 5.52]], "Ni": [[10.74, 1.48, 2.23], [7.96, 10.47, 7.73], [5.66, 9.49, 4.63], [10.2, 9.64, 5.53], [6.02, 2.05, 9.46], [6.67, 7.12, 1.99], [2.73, 7.7, 0.31], [9.45, 1.39, 6.53], [9.27, 4.46, 9.75], [6.28, 1.01, 0.9], [2.37, 1.19, 2.5]], "Zr": [[6.45, 2.01, 6.93], [3.83, 1.24, 0.14], [7.97, 8.13, 4.04], [1.62, 1.69, 6.58], [2.91, 6.25, 9.16], [10.73, 6.71, 4.89], [8.69, 2.31, 4.3], [10.67, 5.93, 7.83], [10.78, 6.22, 0.33], [9.23, 8.48, 9.54], [4.11, 7.76, 2.69], [10.65, 10.77, 8.49], [5.17, 8.87, 10.72]]}}, "density": {"method": "The volume that VASP's r²SCAN gave after the learned potential's quench.", "known_error": "Against 31 measured amorphous metals it was 3% high on average, and its root-mean-square error in a change was 9%.", "g_per_cm3": 7.51}}